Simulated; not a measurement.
{"formula": "Ca4CdF10", "space_group": "R-3m", "property": "spin–orbit splittings at the band edges", "method": {"name": "r²SCAN with spin–orbit coupling", "program": "dft", "known_error": "In our tests on 11 semiconductors with no atom heavier than tellurium, r²SCAN's split-off energies were typically 5% under the measured ones (in Carrier and Wei, arXiv:cond-mat/0403409), while its gaps are usually too narrow, and its spin splittings have had only one test against measurement (Sakano et al., arXiv:1205.3005)."}, "notes": ["The bands, and so the gap, were made self-consistent with spin–orbit coupling, with no atom moved.", "The crystal has an inversion, which with time reversal keeps every level twofold, so no band's spins are split.", "Coordinates of k are in the reciprocal axes of the conventional cell.", "The remaining notes are on the crystal's structure and ground state.", "The gap of a halide in r²SCAN is typically 25 to 35% too narrow, by our tests."], "values": {"r²SCAN_gap_without_the_coupling_eV": 5.52, "r²SCAN_gap_with_the_coupling_eV": 5.5, "valence_top_at": "near k = (0.5, 0, 0)", "conduction_bottom_at": "Γ", "valence_spin_splitting_meV": 0, "valence_spin_splitting_coefficient_α_eV_Å": 0, "conduction_spin_splitting_meV": 0, "conduction_spin_splitting_coefficient_α_eV_Å": 0}, "structure": {"cell": {"a": 3.838, "c": 47.046}, "sites": [["Ca", "6c", 0, 0, 0.2001], ["Ca", "6c", 0, 0, 0.3996], ["Cd", "3a", 0, 0, 0], ["F", "6c", 0, 0, 0.0496], ["F", "6c", 0, 0, 0.15], ["F", "6c", 0, 0, 0.2502], ["F", "6c", 0, 0, 0.3497], ["F", "6c", 0, 0, 0.4498]], "relaxed_in": "r²SCAN", "starting_structure": "a calculated one from the Alexandria database"}, "ground_state": {"method": "r²SCAN", "program": "dft", "energy_above_hull_meV_per_atom": 1, "magnetic_order": "none"}, "notes_on_the_results": {"notes": ["Without the coupling, neither edge is a threefold level that lies clear of the other bands, so no split-off energy is given."]}, "run_times": {"this_property": ["r²SCAN+SOC single point with band energies (15 atoms, 49 k-points, with a search for the band edges over many further k-points): 12 s on 16 vCPUs (Intel Xeon)."]}}